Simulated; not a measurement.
{"material": "amorphous SiO₂/largely crystalline HfO₂ with an oxide layer of 50% Gd and 50% P", "family": "dipole layers between amorphous silica and largely crystalline hafnia", "design": {"dopant": "P", "codopant": "Gd", "share": 50}, "added_cations_1e14_per_cm2": {"Gd": 3.63, "P": 3.63}, "method": "Learned potentials made this structure. NEP89 quenched the two films, and PET-MAD relaxed them, and then, with every mass set to 25 u, melted the middle of the stack at 5000 K, held it at 3200 K for 4.5 ps, cooled it to 1400 K in 9 ps and then to 100 K, and relaxed it. r²SCAN in VASP at 420 eV (PAW, Γ point, dipole correction) then relaxed it for up to 12 steps, towards 0.12 eV/Å. Atoms tagged 0 stayed where the potentials put them, and those tagged 2 moved as one body. A threshold shift is the vacuum step of a blank, which is the same stack with a layer of HfO₂, less this stack's. The learned potential is poor for open 4f shells, so it melted Y in place of Gd, and only the DFT relaxation tells the two apart. There Gd is trivalent, with its 4f electrons held in the core, so their levels are left out of the gap. In trials with P alone, no chain of bonds joined the silica to the hafnia in 3 of 16 cells. The shift of such a cell is that of two separate faces with the oxide between them, and not of a bonded gate stack. Our DFT code has no PAW file of Eu, Gd or Yb with 4f in the core, so VASP calculated these cells. The undoped ones are our DFT code's.", "check_against_measurements": "This method missed its check: for six elements, differences between mean shifts were 0.32 V off, where 0.25 was allowed and predicting no change gives 0.44. That supports a large change's direction, and not its size. The other quantities are unchecked. Measured with Gd alone, in other stacks: about −0.35 V from a cap of unknown dose, though +0.11 V without the gate's silicon overlayer (Caraveo-Frescas et al., Applied Physics Letters, 2012). No measured shift was compared for P.", "limits": "There is no silicon channel, gate metal or fixed charge, and the layer was put at the interface by hand. The potentials have no explicit long-range electrostatics. PET-MAD's energies favour large dipoles more than r²SCAN's do, so it probably exaggerates differences between layers. The slab's free faces can set its gap. The melt's height is fixed by an assumed volume for each oxide, which the added thickness mostly repeats.", "note": "This is one small glass. Its step scatters from glass to glass by 0.6 to 1.2 V, depending on the layer, so only the mean of many is a prediction. A state's shares are of its weight inside VASP's PAW spheres, and another division would give other shares.", "zero_of_the_shifts": "The blank only adds HfO₂ to HfO₂, which should shift nothing, yet its vacuum step lies 0.26 ± 0.05 V from that of the stack with no layer, for an unknown cause. So the zero of these shifts is unsure by about that much, and those from the blank were mostly more negative than the measured ones.", "threshold_shift_of_all_cells_V": {"mean": -0.364, "standard_error": 0.089, "cells": 127, "mean_from_the_stack_with_no_layer": -0.092}, "r2SCAN": {"vacuum_step_hafnia_less_silica_eV": -0.281, "slab_gap_eV": 4.428, "highest_filled_state_shares": {"Si": 0.0, "O": 0.94, "Hf": 0.06, "P": 0.0, "Gd": 0.0}, "lowest_empty_state_shares": {"Si": 0.27, "O": 0.46, "Hf": 0.05, "P": 0.01, "Gd": 0.21}, "threshold_shift_V": -1.74, "largest_force_left_eV_per_angstrom": 0.26, "dopants": {"Gd": {"effective_coordination_number": 4.95, "oxygen_bond_angstrom": 2.262, "share_of_its_oxygens_on_Si": 0.11, "share_of_its_oxygens_on_Hf": 0.53}, "P": {"effective_coordination_number": 3.92, "oxygen_bond_angstrom": 1.538, "share_of_its_oxygens_on_Si": 0.13, "share_of_its_oxygens_on_Hf": 0.33}}, "Si_O_Si_bridges": 46, "oxygens_on_one_Si": 4, "O_O_bonds": 0}, "structure_from_the_learned_potentials": {"cell_angstrom": [10.5, 10.5, 30.0], "elements": "Si O O Si O O Si O O O O O O O O O O O Si Si O Si O O O O Si Si O O Si O O Si Si O Si O Si Si O O O O Si Si O O O O O O O Si Si O O O Si Si Si O O Si O O O Si O O O Si O Hf Hf O Hf O O O Hf O O Hf O O O O O O Hf Hf Hf O O O O Hf O Hf Hf O O Hf Hf O O Hf O Hf Hf O Hf O Hf O Hf O O O O O Hf O O Hf O O O Hf O O O O O O O O O O O Hf O Hf O O P O O O O O Gd P O O P O O Gd Gd O O O Gd O O P", "tags": "110110010111001001101111011001000100010100000111100100100011011010001010111222122112212221121211222211121221122221121111221122121121211221221112111111111111111111111111", "positions_angstrom": [[4.291, 9.925, 11.541], [3.191, 6.647, 9.859], [6.627, 9.704, 5.48], [9.943, 0.975, 11.165], [7.731, 6.446, 12.159], [6.718, 4.893, 7.674], [4.509, 2.993, 8.387], [5.892, 2.906, 9.222], [7.6, 8.615, 7.772], [0.516, 0.964, 12.401], [5.204, 5.887, 11.504], [7.172, 9.765, 10.083], [5.556, 5.339, 5.337], [1.045, 4.351, 5.998], [4.093, 9.821, 9.948], [8.348, 3.036, 8.337], [1.243, 9.675, 5.611], [7.382, 4.752, 10.26], [1.811, 6.348, 10.715], [0.204, 8.68, 6.388], [4.313, 8.398, 12.048], [7.185, 10.209, 11.639], [6.119, 4.637, 14.341], [0.948, 7.688, 10.404], [4.457, 6.346, 7.456], [8.438, 0.756, 11.784], [4.114, 6.811, 12.29], [7.862, 9.688, 6.557], [9.864, 2.401, 6.3], [1.09, 4.891, 10.4], [4.021, 10.445, 8.497], [7.293, 3.114, 5.889], [2.915, 6.08, 5.364], [0.954, 3.276, 9.99], [3.371, 5.82, 8.519], [4.822, 3.277, 6.808], [7.117, 3.914, 8.918], [10.37, 10.217, 10.21], [1.555, 5.878, 6.253], [6.726, 6.057, 10.956], [3.652, 4.265, 8.937], [3.831, 10.454, 5.376], [1.917, 5.953, 7.834], [3.85, 1.557, 8.586], [6.113, 4.17, 6.335], [2.057, 1.584, 12.274], [6.592, 7.214, 9.824], [9.353, 7.837, 13.88], [5.665, 0.232, 11.915], [1.891, 1.73, 6.229], [5.171, 9.845, 7.515], [2.097, 2.46, 10.872], [8.015, 0.734, 7.046], [0.844, 2.901, 6.734], [7.902, 7.571, 13.309], [9.223, 9.119, 5.879], [2.683, 10.059, 7.661], [0.941, 3.118, 8.347], [10.479, 8.71, 9.58], [7.573, 8.388, 9.343], [2.395, 0.167, 6.174], [2.54, 6.374, 12.179], [7.392, 8.978, 12.656], [8.362, 2.306, 6.866], [3.057, 0.231, 12.217], [4.749, 7.971, 5.458], [0.517, 7.113, 5.996], [4.431, 6.442, 5.842], [9.062, 7.967, 9.788], [0.293, 8.938, 7.995], [10.099, 2.45, 10.469], [5.069, 9.499, 5.916], [7.676, 7.206, 20.632], [6.617, 2.039, 20.514], [8.958, 0.181, 19.255], [3.736, 9.152, 22.844], [4.853, 7.404, 23.132], [6.218, 0.401, 24.605], [2.993, 5.347, 20.215], [3.734, 5.657, 22.844], [4.851, 0.402, 23.13], [5.943, 0.193, 17.254], [5.377, 5.614, 19.048], [7.517, 9.146, 24.233], [3.736, 2.154, 22.842], [10.306, 7.421, 21.039], [8.986, 5.65, 22.844], [6.262, 2.146, 22.646], [8.661, 0.396, 24.655], [7.625, 3.765, 20.601], [9.202, 7.408, 19.277], [2.268, 9.151, 24.237], [1.137, 5.777, 20.591], [3.412, 3.904, 24.656], [3.168, 0.571, 17.13], [5.081, 3.794, 20.972], [8.661, 3.895, 24.654], [4.85, 3.905, 23.13], [8.666, 7.398, 24.661], [7.513, 2.146, 24.231], [4.311, 0.255, 18.757], [0.04, 8.495, 16.595], [0.086, 0.972, 18.152], [2.265, 2.153, 24.232], [3.845, 7.2, 19.278], [0.969, 3.903, 24.606], [8.987, 9.146, 22.844], [1.226, 9.288, 20.609], [8.41, 5.657, 18.523], [10.105, 7.398, 23.136], [10.101, 3.898, 23.131], [1.016, 9.141, 22.653], [7.516, 5.647, 24.233], [10.39, 0.614, 20.796], [6.45, 8.991, 20.522], [3.417, 7.405, 24.663], [0.516, 2.476, 19.595], [7.673, 0.236, 20.855], [5.178, 2.186, 18.922], [5.129, 0.318, 20.797], [6.264, 9.144, 22.649], [6.224, 7.398, 24.606], [4.022, 3.959, 19.217], [2.376, 7.68, 20.571], [6.219, 3.901, 24.604], [2.265, 5.653, 24.236], [2.349, 2.853, 19.217], [1.012, 2.146, 22.648], [7.586, 10.155, 15.436], [1.416, 9.922, 17.439], [6.263, 5.648, 22.648], [2.447, 10.383, 19.527], [1.014, 5.647, 22.65], [0.143, 4.012, 20.904], [7.996, 3.89, 16.824], [3.411, 0.404, 24.655], [8.985, 2.145, 22.84], [5.02, 9.593, 15.111], [0.974, 7.397, 24.611], [0.97, 0.403, 24.606], [7.769, 1.706, 18.757], [6.636, 5.444, 20.585], [5.108, 7.382, 21.02], [10.101, 0.397, 23.131], [4.451, 3.8, 16.934], [1.312, 10.382, 15.416], [5.738, 6.019, 14.624], [5.108, 6.11, 16.121], [0.457, 6.342, 18.803], [3.234, 5.697, 17.784], [10.485, 9.084, 19.072], [2.52, 2.243, 13.629], [9.75, 9.599, 14.976], [9.114, 4.643, 17.519], [6.864, 7.097, 14.548], [7.907, 8.995, 18.902], [3.868, 5.151, 16.466], [10.029, 3.675, 18.298], [5.742, 1.428, 15.192], [1.211, 6.631, 16.766], [3.315, 0.707, 14.933], [2.759, 5.226, 15.473], [9.922, 5.416, 16.494], [5.034, 8.875, 18.996], [6.427, 2.516, 17.023], [2.55, 8.22, 17.803], [4.524, 6.614, 13.852], [6.105, 10.476, 15.7]]}, "structure_after_r2SCAN": {"cell_angstrom": [10.5, 10.5, 30.0], "elements": "Si O O Si O O Si O O O O O O O O O O O Si Si O Si O O O O Si Si O O Si O O Si Si O Si O Si Si O O O O Si Si O O O O O O O Si Si O O O Si Si Si O O Si O O O Si O O O Si O Hf Hf O Hf O O O Hf O O Hf O O O O O O Hf Hf Hf O O O O Hf O Hf Hf O O Hf Hf O O Hf O Hf Hf O Hf O Hf O Hf O O O O O Hf O O Hf O O O Hf O O O O O O O O O O O Hf O Hf O O P O O O O O Gd P O O P O O Gd Gd O O O Gd O O P", "tags": "110110010111001001101111011001000100010100000111100100100011011010001010111222122112212221121211222211121221122221121111221122121121211221221112111111111111111111111111", "positions_angstrom": [[4.266, 9.978, 11.544], [3.204, 6.653, 9.855], [6.627, 9.704, 5.48], [9.952, 1.019, 11.166], [7.758, 6.523, 12.231], [6.718, 4.893, 7.674], [4.509, 2.993, 8.387], [5.894, 2.908, 9.219], [7.6, 8.615, 7.772], [0.517, 1.04, 12.402], [5.24, 5.937, 11.529], [7.175, 9.829, 10.048], [5.556, 5.339, 5.337], [1.045, 4.351, 5.998], [4.085, 9.816, 9.946], [8.348, 3.036, 8.337], [1.243, 9.675, 5.611], [7.372, 4.782, 10.261], [1.831, 6.376, 10.727], [0.204, 8.68, 6.388], [4.302, 8.456, 12.086], [7.159, 10.278, 11.606], [6.065, 4.816, 14.876], [0.972, 7.721, 10.405], [4.457, 6.346, 7.456], [8.441, 0.786, 11.768], [4.142, 6.859, 12.312], [7.862, 9.688, 6.557], [9.864, 2.401, 6.3], [1.091, 4.928, 10.392], [4.021, 10.445, 8.497], [7.293, 3.114, 5.889], [2.915, 6.08, 5.364], [0.943, 3.311, 9.98], [3.371, 5.82, 8.519], [4.822, 3.277, 6.808], [7.117, 3.914, 8.918], [10.406, 10.262, 10.21], [1.555, 5.878, 6.253], [6.771, 6.101, 11.003], [3.652, 4.265, 8.937], [3.831, 10.454, 5.376], [1.917, 5.953, 7.834], [3.85, 1.557, 8.586], [6.113, 4.17, 6.335], [2.061, 1.656, 12.238], [6.63, 7.256, 9.868], [9.288, 8.136, 14.008], [5.642, 0.307, 11.866], [1.891, 1.73, 6.229], [5.171, 9.845, 7.515], [2.094, 2.486, 10.813], [8.015, 0.734, 7.046], [0.844, 2.901, 6.734], [7.904, 7.712, 13.353], [9.223, 9.119, 5.879], [2.683, 10.059, 7.661], [0.941, 3.118, 8.347], [10.501, 8.75, 9.591], [7.585, 8.432, 9.353], [2.395, 0.167, 6.174], [2.57, 6.409, 12.185], [7.313, 9.038, 12.617], [8.362, 2.306, 6.866], [3.026, 0.303, 12.165], [4.749, 7.971, 5.458], [0.517, 7.113, 5.996], [4.431, 6.442, 5.842], [9.076, 8.028, 9.811], [0.293, 8.938, 7.995], [10.085, 2.496, 10.465], [5.069, 9.499, 5.916], [7.576, 8.021, 20.782], [6.508, 2.841, 20.647], [8.834, 0.995, 19.433], [3.655, 9.964, 22.996], [4.772, 8.216, 23.285], [6.137, 1.213, 24.757], [2.888, 6.156, 20.344], [3.653, 6.469, 22.997], [4.77, 1.214, 23.282], [5.793, 0.908, 17.397], [5.266, 6.399, 19.222], [7.436, 9.958, 24.386], [3.655, 2.967, 22.995], [10.207, 8.224, 21.197], [8.905, 6.462, 22.997], [6.181, 2.959, 22.799], [8.58, 1.208, 24.808], [7.508, 4.562, 20.76], [9.103, 8.22, 19.43], [2.187, 9.963, 24.39], [1.042, 6.579, 20.771], [3.331, 4.716, 24.809], [2.984, 1.285, 17.32], [4.986, 4.59, 21.131], [8.58, 4.707, 24.806], [4.769, 4.717, 23.283], [8.584, 8.21, 24.814], [7.432, 2.958, 24.383], [4.171, 1.047, 18.951], [-0.245, 9.144, 16.902], [0.001, 1.76, 18.369], [2.184, 2.965, 24.385], [3.739, 7.991, 19.484], [0.888, 4.715, 24.759], [8.906, 9.958, 22.996], [1.12, 10.061, 20.795], [8.322, 6.445, 18.741], [10.024, 8.21, 23.288], [10.02, 4.71, 23.283], [0.935, 9.953, 22.806], [7.435, 6.459, 24.386], [10.294, 1.4, 20.992], [6.358, 9.8, 20.687], [3.336, 8.217, 24.816], [0.446, 3.234, 19.864], [7.573, 1.056, 21.028], [5.053, 2.959, 19.063], [5.04, 1.132, 20.955], [6.183, 9.956, 22.802], [6.143, 8.21, 24.759], [3.928, 4.738, 19.417], [2.273, 8.465, 20.761], [6.138, 4.713, 24.757], [2.184, 6.465, 24.389], [2.259, 3.64, 19.44], [0.931, 2.958, 22.801], [7.466, 10.663, 15.626], [1.23, 10.66, 17.667], [6.182, 6.46, 22.801], [2.342, 11.172, 19.749], [0.932, 6.459, 22.803], [0.076, 4.812, 21.102], [7.845, 4.642, 17.125], [3.33, 1.216, 24.807], [8.904, 2.958, 22.993], [4.94, 10.095, 15.357], [0.893, 8.21, 24.764], [0.889, 1.215, 24.758], [7.604, 2.447, 18.885], [6.548, 6.256, 20.741], [5.023, 8.175, 21.18], [10.02, 1.209, 23.284], [4.22, 4.498, 17.155], [1.161, 10.855, 15.61], [5.717, 6.246, 14.825], [5.018, 6.676, 16.201], [0.344, 7.118, 18.996], [3.162, 6.538, 17.91], [10.372, 9.894, 19.267], [2.514, 2.434, 13.528], [9.578, 10.014, 15.11], [8.992, 5.361, 17.79], [6.861, 7.258, 14.589], [7.798, 9.814, 19.086], [3.708, 5.852, 16.643], [9.885, 4.405, 18.591], [5.669, 1.944, 15.243], [1.072, 7.342, 16.95], [3.201, 1.121, 15.134], [2.607, 5.909, 15.647], [9.825, 6.056, 16.727], [4.9, 9.68, 19.205], [6.238, 3.271, 17.034], [2.38, 9.009, 18.036], [4.574, 6.639, 13.859], [6.005, 11.052, 15.881]]}, "run_times": ["melt and quench of 2 cells with the learned potential PET-MAD, 64 runs (168 atoms): 2,026 to 5,715 s each on 4 vCPUs (AMD EPYC, Intel Xeon).", "r²SCAN relaxation in VASP, 127 runs (168 atoms): 1,042 to 12,945 s each on 16 vCPUs (AMD EPYC, Intel Xeon).", "HSE06 single point in VASP, 4 runs (168 atoms): 2,112 to 3,821 s each on 16 vCPUs (AMD EPYC)."]}